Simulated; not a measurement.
{"material": "amorphous SiO₂/largely crystalline HfO₂ with an oxide layer of 75% Th and 25% Sr", "family": "dipole layers between amorphous silica and largely crystalline hafnia", "design": {"dopant": "Sr", "codopant": "Th", "share": 75}, "added_cations_1e14_per_cm2": {"Sr": 1.81, "Th": 5.44}, "method": "Learned potentials made this structure. NEP89 quenched the two films, and PET-MAD relaxed them, and then, with every mass set to 25 u, melted the middle of the stack at 5000 K, held it at 3200 K for 4.5 ps, cooled it to 1400 K in 9 ps and then to 100 K, and relaxed it. r²SCAN at 500 eV (PAW, Γ point, dipole correction) then relaxed it for up to 12 steps, towards 0.12 eV/Å. Atoms tagged 0 stayed where the potentials put them, and those tagged 2 moved as one body. The undoped stacks' and crystalline oxides' values were calculated beforehand in the DFT code, with the same PAW files. A threshold shift is the vacuum step of a blank, which is the same stack with a layer of HfO₂, less this stack's.", "check_against_measurements": "This method missed its check: for six elements, differences between mean shifts were 0.32 V off, where 0.25 was allowed and predicting no change gives 0.44. That supports a large change's direction, and not its size. The other quantities are unchecked. Measured with Sr alone, in other stacks: the most negative of five caps of unknown dose (Kirsch et al., Applied Physics Letters, 2008), whose shifts were 0.25 to 0.6 V in size (Sivasubramani et al., VLSI Symposium 2007). No measured shift was compared for Th.", "limits": "There is no silicon channel, gate metal or fixed charge, and the layer was put at the interface by hand. The potentials have no explicit long-range electrostatics. PET-MAD's energies favour large dipoles more than r²SCAN's do, so it probably exaggerates differences between layers. The slab's free faces can set its gap. The melt's height is fixed by an assumed volume for each oxide, which the added thickness mostly repeats.", "note": "This is one small glass. Its step scatters from glass to glass by 0.6 to 1.2 V, depending on the layer, so only the mean of many is a prediction. A state's shares are as the DFT code divides it among the atoms, and another division would give other shares.", "zero_of_the_shifts": "The blank only adds HfO₂ to HfO₂, which should shift nothing, yet its vacuum step lies 0.26 ± 0.05 V from that of the stack with no layer, for an unknown cause. So the zero of these shifts is unsure by about that much, and those from the blank were mostly more negative than the measured ones.", "threshold_shift_of_all_cells_V": {"mean": -0.555, "standard_error": 0.072, "cells": 128, "mean_from_the_stack_with_no_layer": -0.291}, "r2SCAN": {"vacuum_step_hafnia_less_silica_eV": -1.123, "slab_gap_eV": 4.136, "highest_filled_state_shares": {"O": 0.95, "Si": 0.02, "Hf": 0.01, "Th": 0.01, "Sr": 0.01}, "lowest_empty_state_shares": {"O": 0.44, "Si": 0.0, "Hf": 0.54, "Th": 0.02, "Sr": 0.0}, "threshold_shift_V": -0.246, "largest_force_left_eV_per_angstrom": 0.499, "dopants": {"Sr": {"effective_coordination_number": 4.46, "oxygen_bond_angstrom": 2.49, "share_of_its_oxygens_on_Si": 0.3, "share_of_its_oxygens_on_Hf": 0.6}, "Th": {"effective_coordination_number": 5.72, "oxygen_bond_angstrom": 2.347, "share_of_its_oxygens_on_Si": 0.43, "share_of_its_oxygens_on_Hf": 0.54}}, "Si_O_Si_bridges": 40, "oxygens_on_one_Si": 15, "O_O_bonds": 0}, "structure_from_the_learned_potentials": {"cell_angstrom": [10.5, 10.5, 30.0], "elements": "O O Si O O O O Si Si O O Si O O O Si O O Si Si Si O O Si O O O Si O O Si Si O O O O O Si Si O O O Si Si O O Si O O Si O O O O O O O O O Si O Si Si O O O O Si Si O O Si Hf O O O Hf Hf O O O Hf O Hf O Hf Hf O O Hf Hf O O O O Hf O O O O Hf Hf O Hf Hf O O O O O O O O O Hf Hf Hf Hf O O O O O Hf O O Hf O O O O Hf O O O Hf Hf O O O Hf O O O Th O O O O O Th O Th O Sr O O O Th O O O Th Sr Th O", "tags": "1000101110101100011011011111001100111011010100010001010111100101000010001122121211112122222221222112121221121122111212221221111111121222112212211111111111111111111111", "positions_angstrom": [[9.768, 1.242, 11.486], [0.514, 7.755, 8.206], [7.578, 5.099, 6.244], [5.448, 2.96, 7.598], [10.449, 9.373, 10.547], [6.96, 9.418, 6.027], [8.007, 8.993, 10.015], [9.369, 1.414, 13.019], [2.746, 0.462, 9.702], [1.35, 4.02, 5.66], [9.096, 7.691, 12.179], [0.034, 3.964, 6.644], [1.305, 1.135, 9.988], [1.901, 6.248, 12.464], [3.249, 5.728, 5.89], [6.077, 6.374, 8.498], [7.47, 6.648, 5.67], [9.729, 6.745, 9.841], [10.333, 0.478, 10.197], [3.808, 7.034, 6.654], [3.918, 3.845, 11.376], [8.327, 2.608, 13.278], [5.039, 7.69, 5.825], [2.371, 1.324, 16.118], [0.158, 1.712, 13.984], [5.438, 9.254, 10.194], [6.922, 0.772, 10.99], [6.064, 5.905, 11.626], [6.71, 7.757, 7.931], [0.316, 5.029, 7.836], [6.806, 10.127, 9.857], [0.318, 3.04, 15.011], [4.504, 6.445, 8.028], [2.979, 3.756, 7.731], [4.456, 2.647, 12.208], [3.352, 10.453, 11.121], [6.983, 4.672, 12.01], [4.164, 3.02, 8.555], [9.29, 8.155, 10.611], [10.037, 6.468, 17.282], [4.05, 3.232, 5.407], [1.72, 5.862, 9.882], [5.555, 2.891, 5.992], [4.522, 9.376, 11.525], [9.461, 0.794, 8.838], [3.743, 1.508, 8.964], [9.966, 0.881, 7.308], [3.703, 8.008, 11.899], [0.534, 10.145, 6.996], [2.902, 4.169, 6.14], [2.411, 9.718, 8.735], [6.142, 6.281, 10.08], [6.595, 4.036, 5.48], [4.404, 5.429, 11.943], [0.008, 2.388, 7.032], [3.764, 6.659, 14.281], [6.287, 7.149, 12.586], [2.325, 3.882, 11.455], [10.368, 4.758, 11.553], [0.559, 6.25, 8.846], [9.084, 4.483, 6.078], [3.443, 6.671, 12.752], [1.488, 8.949, 7.65], [4.498, 3.883, 9.878], [8.576, 0.774, 6.498], [6.12, 1.372, 5.817], [6.996, 5.216, 7.779], [7.029, 0.372, 6.753], [1.368, 5.178, 11.334], [2.605, 8.134, 6.764], [6.599, 0.377, 8.377], [6.583, 7.89, 6.306], [0.76, 7.609, 20.586], [0.481, 3.312, 19.474], [6.522, 5.57, 24.585], [1.603, 0.322, 22.779], [4.303, 6.681, 16.275], [2.714, 9.069, 23.061], [5.371, 9.845, 12.822], [9.38, 3.82, 22.58], [5.286, 5.943, 20.099], [9.202, 8.219, 17.661], [1.927, 7.169, 19.049], [9.412, 4.136, 20.483], [4.08, 2.072, 24.549], [1.878, 1.756, 19.318], [0.128, 0.319, 24.166], [4.133, 0.323, 22.585], [9.329, 2.072, 24.54], [2.717, 2.072, 23.07], [7.964, 5.569, 23.057], [9.327, 5.575, 24.536], [6.524, 9.065, 24.585], [5.579, 2.508, 20.27], [1.271, 2.07, 24.593], [5.379, 0.316, 24.17], [4.131, 3.819, 22.586], [7.52, 9.319, 16.923], [7.654, 7.206, 18.557], [6.85, 3.817, 22.778], [3.81, 7.437, 20.003], [5.377, 7.317, 24.163], [3.499, 0.312, 19.025], [5.378, 3.818, 24.171], [7.966, 2.069, 23.063], [4.32, 7.877, 17.966], [0.647, 0.62, 20.31], [1.6, 3.82, 22.78], [2.629, 5.75, 16.624], [2.485, 8.735, 20.972], [9.378, 7.319, 22.574], [6.85, 0.318, 22.776], [2.869, 5.612, 20.934], [8.72, 0.816, 18.56], [4.177, 4.071, 20.444], [0.125, 3.82, 24.168], [7.225, 2.173, 19.138], [2.714, 5.572, 23.063], [1.27, 5.572, 24.587], [9.382, 0.324, 22.578], [10.075, 8.77, 19.437], [4.128, 7.317, 22.579], [6.523, 2.066, 24.589], [4.731, 0.461, 20.468], [5.489, 5.166, 16.688], [7.999, 9.05, 20.963], [9.304, 0.117, 20.383], [3.163, 3.67, 18.784], [0.053, 5.789, 20.225], [6.509, 0.399, 15.145], [2.371, 0.005, 15.234], [0.125, 7.319, 24.16], [6.161, 0.358, 19.013], [1.597, 7.32, 22.768], [4.08, 9.068, 24.535], [7.964, 9.068, 23.055], [5.144, 3.217, 16.311], [3.128, 2.119, 20.965], [6.848, 7.319, 22.768], [1.272, 9.066, 24.585], [6.94, 7.291, 20.35], [9.329, 9.07, 24.531], [4.078, 5.572, 24.541], [5.748, 3.226, 14.559], [8.608, 0.77, 16.197], [1.878, 2.798, 15.472], [8.11, 6.704, 14.778], [3.967, 1.582, 16.517], [9.973, 9.442, 16.195], [5.272, 8.778, 20.447], [8.892, 5.401, 13.052], [10.465, 4.472, 14.391], [5.236, 9.959, 17.124], [9.724, 2.824, 16.202], [0.716, 9.368, 14.131], [8.201, 3.921, 18.945], [6.754, 2.464, 17.151], [1.457, 1.257, 17.446], [1.267, 5.182, 18.143], [7.981, 5.642, 21.009], [8.391, 2.032, 20.884], [5.354, 8.328, 15.548], [7.062, 8.604, 14.124], [8.046, 5.094, 16.824], [6.218, 1.624, 12.998], [8.796, 0.007, 13.669]]}, "structure_after_r2SCAN": {"cell_angstrom": [10.5, 10.5, 30.0], "elements": "O O Si O O O O Si Si O O Si O O O Si O O Si Si Si O O Si O O O Si O O Si Si O O O O O Si Si O O O Si Si O O Si O O Si O O O O O O O O O Si O Si Si O O O O Si Si O O Si Hf O O O Hf Hf O O O Hf O Hf O Hf Hf O O Hf Hf O O O O Hf O O O O Hf Hf O Hf Hf O O O O O O O O O Hf Hf Hf Hf O O O O O Hf O O Hf O O O O Hf O O O Hf Hf O O O Hf O O O Th O O O O O Th O Th O Sr O O O Th O O O Th Sr Th O", "tags": "1000101110101100011011011111001100111011010100010001010111100101000010001122121211112122222221222112121221121122111212221221111111121222112212211111111111111111111111", "positions_angstrom": [[9.735, 1.386, 11.354], [0.514, 7.755, 8.206], [7.578, 5.099, 6.244], [5.448, 2.96, 7.598], [10.467, 9.409, 10.588], [6.96, 9.418, 6.027], [8.031, 9.016, 9.986], [9.445, 1.356, 12.917], [2.77, 0.445, 9.709], [1.35, 4.02, 5.66], [9.117, 7.69, 12.128], [0.034, 3.964, 6.644], [1.34, 1.14, 10.002], [1.933, 6.275, 12.412], [3.249, 5.728, 5.89], [6.077, 6.374, 8.498], [7.47, 6.648, 5.67], [9.72, 6.769, 9.808], [10.357, 0.51, 10.174], [3.808, 7.034, 6.654], [3.886, 3.763, 11.37], [8.39, 2.493, 13.348], [5.039, 7.69, 5.825], [2.663, 1.171, 15.709], [0.281, 1.647, 13.815], [5.477, 9.259, 10.164], [6.96, 0.785, 11.006], [6.1, 5.698, 11.591], [6.71, 7.757, 7.931], [0.316, 5.029, 7.836], [6.829, 10.162, 9.864], [0.525, 2.951, 14.828], [4.504, 6.445, 8.028], [2.979, 3.756, 7.731], [4.376, 2.488, 12.108], [3.356, 10.375, 11.121], [6.967, 4.416, 11.906], [4.164, 3.02, 8.555], [9.302, 8.178, 10.575], [10.592, 6.078, 16.921], [4.05, 3.232, 5.407], [1.75, 5.898, 9.854], [5.555, 2.891, 5.992], [4.59, 9.353, 11.511], [9.461, 0.794, 8.838], [3.743, 1.508, 8.964], [9.966, 0.881, 7.308], [3.83, 7.936, 11.842], [0.534, 10.145, 6.996], [2.902, 4.169, 6.14], [2.411, 9.718, 8.735], [6.141, 6.221, 10.085], [6.595, 4.036, 5.48], [4.424, 5.333, 11.977], [0.008, 2.388, 7.032], [3.721, 6.719, 14.255], [6.462, 6.842, 12.629], [2.299, 3.882, 11.437], [10.371, 4.793, 11.436], [0.559, 6.25, 8.846], [9.084, 4.483, 6.078], [3.492, 6.633, 12.715], [1.488, 8.949, 7.65], [4.479, 3.89, 9.876], [8.576, 0.774, 6.498], [6.12, 1.372, 5.817], [6.996, 5.216, 7.779], [7.029, 0.372, 6.753], [1.385, 5.199, 11.293], [2.605, 8.134, 6.764], [6.599, 0.377, 8.377], [6.583, 7.89, 6.306], [1.193, 7.315, 20.123], [1.062, 3.006, 19.142], [6.983, 5.236, 24.229], [2.064, -0.012, 22.423], [4.815, 6.55, 16.048], [3.175, 8.735, 22.705], [5.476, 9.792, 12.786], [9.841, 3.487, 22.225], [5.766, 5.601, 19.744], [9.653, 7.829, 17.155], [2.417, 6.797, 18.657], [9.943, 3.811, 20.15], [4.54, 1.738, 24.194], [2.331, 1.348, 18.97], [0.588, -0.015, 23.81], [4.594, -0.011, 22.229], [9.789, 1.738, 24.185], [3.178, 1.738, 22.714], [8.425, 5.236, 22.702], [9.788, 5.241, 24.181], [6.984, 8.731, 24.23], [6.064, 2.141, 20.148], [1.732, 1.736, 24.237], [5.839, -0.017, 23.814], [4.591, 3.485, 22.23], [8.009, 9.069, 16.541], [8.147, 6.867, 18.185], [7.31, 3.484, 22.422], [4.291, 7.112, 19.698], [5.838, 6.983, 23.808], [4.001, 0.023, 18.664], [5.839, 3.484, 23.815], [8.426, 1.735, 22.707], [4.728, 7.668, 17.708], [1.082, 0.213, 19.918], [2.061, 3.486, 22.424], [3.56, 4.978, 16.469], [2.921, 8.398, 20.602], [9.838, 6.985, 22.218], [7.311, -0.015, 22.42], [3.347, 5.234, 20.567], [9.132, 0.614, 18.231], [4.676, 3.727, 20.12], [0.586, 3.486, 23.813], [7.601, 1.946, 18.829], [3.175, 5.238, 22.708], [1.73, 5.239, 24.231], [9.842, -0.01, 22.223], [10.509, 8.433, 18.939], [4.589, 6.984, 22.224], [6.983, 1.732, 24.234], [5.211, 0.13, 20.163], [6.12, 5.161, 16.337], [8.499, 8.703, 20.597], [9.706, -0.187, 19.991], [3.808, 3.24, 18.379], [0.53, 5.467, 19.829], [6.886, 0.344, 15.054], [2.552, -0.002, 14.66], [0.586, 6.986, 23.805], [6.648, 0.059, 18.746], [2.058, 6.986, 22.413], [4.541, 8.734, 24.18], [8.425, 8.735, 22.7], [5.067, 3.352, 16.327], [3.558, 1.778, 20.616], [7.309, 6.985, 22.412], [1.732, 8.733, 24.23], [7.439, 6.952, 19.966], [9.79, 8.737, 24.175], [4.539, 5.239, 24.185], [5.568, 3.222, 14.49], [9.171, 0.471, 15.955], [2.105, 2.699, 15.222], [8.492, 6.641, 14.675], [4.24, 1.385, 16.139], [10.468, 9.141, 15.795], [5.745, 8.449, 20.15], [8.912, 5.261, 12.962], [10.588, 4.364, 14.23], [5.634, 9.913, 16.809], [10.037, 2.678, 16.092], [1.049, 9.146, 13.576], [8.75, 3.598, 18.641], [6.726, 2.484, 17.133], [1.808, 0.971, 17.074], [1.759, 4.8, 17.773], [8.471, 5.315, 20.654], [8.868, 1.718, 20.567], [5.714, 8.234, 15.296], [7.427, 8.514, 13.888], [8.453, 4.723, 16.566], [6.193, 1.648, 13.064], [9.079, -0.146, 13.462]]}, "run_times": ["melt and quench of 2 cells with the learned potential PET-MAD, 64 runs (166 atoms): 2,112 to 5,669 s each on 4 vCPUs (AMD EPYC, Intel Xeon).", "r²SCAN relaxation, 128 runs (166 atoms): 172 to 1,540 s each on 16 vCPUs (AMD EPYC, Intel Xeon).", "HSE06 single point, 4 runs (166 atoms): 456 to 964 s each on 16 vCPUs (AMD EPYC, Intel Xeon)."]}